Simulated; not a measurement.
{"formula": "Na3LuBr6", "space_group": "P-31c", "property": "spin–orbit splittings at the band edges", "method": {"name": "r²SCAN with spin–orbit coupling", "program": "dft", "known_error": "In our tests on 11 semiconductors with no atom heavier than tellurium, r²SCAN's split-off energies were typically 5% under the measured ones (in Carrier and Wei, arXiv:cond-mat/0403409), while its gaps are usually too narrow, and its spin splittings have had only one test against measurement (Sakano et al., arXiv:1205.3005)."}, "notes": ["The bands, and so the gap, were made self-consistent with spin–orbit coupling, with no atom moved.", "The crystal has an inversion, which with time reversal keeps every level twofold, so no band's spins are split.", "Coordinates of k are in the reciprocal axes of the conventional cell.", "The remaining notes are on the crystal's structure and ground state.", "The gap of a halide in r²SCAN+rVV10 is typically 25 to 35% too narrow, by our tests."], "caution": "Some of these results are doubtful; see the notes after them.", "structure": {"cell": {"a": 7.223, "c": 13.21}, "sites": [["Na", "2a", 0, 0, 0.25], ["Na", "4f", "1/3", "2/3", 0.5329], ["Lu", "2c", "1/3", "2/3", 0.25], ["Br", "12i", 0.0371, 0.354, 0.1265]], "relaxed_in": "r²SCAN+rVV10", "starting_structure": "a guess, made by putting other elements into another crystal's structure, and relaxing or resizing it with learned potentials"}, "values": {"r²SCAN_gap_without_the_coupling_eV": 5.33, "r²SCAN_gap_with_the_coupling_eV": 5.14, "valence_top_at": "Γ", "conduction_bottom_at": "near k = (0.54, −0.08, 0.25)", "valence_spin_splitting_meV": 0, "valence_spin_splitting_coefficient_α_eV_Å": 0, "conduction_spin_splitting_meV": 0, "conduction_spin_splitting_coefficient_α_eV_Å": 0}, "ground_state": {"method": "r²SCAN+rVV10", "program": "dft", "energy_above_hull_meV_per_atom": 7, "magnetic_order": "none"}, "notes_on_the_results": {"notes": ["Without the coupling, the valence edge at Γ has three levels within 43 meV. With it, the second pair of levels there lies 30 meV lower than the first, and the third 139 meV lower. The closest fit to one threefold level has a split-off energy of 119 meV. That doesn't count as a value, since without the coupling another level lies only 86 meV beyond them, and may be among those pairs.", "Without the coupling, the conduction edge isn't a threefold level that lies clear of the other bands, so it gets no split-off energy."]}, "run_times": {"this_property": ["r²SCAN single point, 2 runs (20 atoms): 17 s (32 k-points) and 28 s (75 k-points) on 4 vCPUs (Intel Xeon).", "r²SCAN single point with band energies, 2 runs (20 atoms, 32 k-points): 9 s (bands at 22 k-points) and 13 s (bands at 25 k-points) on 16 vCPUs (Intel Xeon).", "r²SCAN+SOC single point with band energies (20 atoms, 32 k-points, with a search for the band edges over many further k-points): 55 s on 16 vCPUs (Intel Xeon).", "Together these used 24 vCPU-minutes."]}}